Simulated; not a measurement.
{"formula": "SrCa2BN3", "space_group": "P4/mmm", "property": "electric field gradients and quadrupole couplings", "method": {"name": "r²SCAN", "program": "dft", "known_error": "In our tests on 74 crystals, 83 quadrupole couplings of various elements lay typically 10% from the measured ones, and within 25% four times in five, though small ones can be far off."}, "notes": ["The gradients are for atoms at rest. Vzz is the tensor's principal value of largest size. A coupling is the size of eQVzz/h, for the isotope's tabulated quadrupole moment Q (Stone, IAEA, INDC(NDS)-0833, 2021). A site's number counts its element's sites in the structure's order."], "caution": "The crystal's structure or ground state is in some doubt; see the notes after the results.", "values": {"sites": {"Sr": {"Vzz_1e21_V_per_m2": 15.0, "asymmetry": 0.0, "isotope": "87Sr", "quadrupole_coupling_size_MHz": 110, "highest_NQR_line_MHz": 18.4}, "Ca": {"Vzz_1e21_V_per_m2": -0.2, "asymmetry": 0.0, "isotope": "43Ca", "quadrupole_coupling_size_MHz": 0.198, "highest_NQR_line_MHz": 0.042}, "B": {"Vzz_1e21_V_per_m2": -3.57, "asymmetry": 0.0, "Vzz_axis": "along c (towards a neighbouring N)", "isotope": "11B", "quadrupole_coupling_size_MHz": 3.51, "highest_NQR_line_MHz": 1.75}, "N1": {"Vzz_1e21_V_per_m2": 0.164, "asymmetry": 0.0, "isotope": "14N", "quadrupole_coupling_size_MHz": 0.081, "highest_NQR_line_MHz": 0.061}, "N2": {"Vzz_1e21_V_per_m2": -0.94, "asymmetry": 0.0, "isotope": "14N", "quadrupole_coupling_size_MHz": 0.464, "highest_NQR_line_MHz": 0.348}}}, "structure": {"cell": {"a": 3.679, "c": 8.175}, "sites": [["Sr", "1a", 0, 0, 0], ["Ca", "2h", 0.5, 0.5, 0.2771], ["B", "1b", 0, 0, 0.5], ["N", "1c", 0.5, 0.5, 0], ["N", "2g", 0, 0, 0.3351]], "relaxed_in": "r²SCAN", "starting_structure": "a calculated one, made by putting other elements into a structure from the Materials Project or the Crystallography Open Database and relaxing it with the learned potential PET-OMat"}, "ground_state": {"method": "r²SCAN", "program": "dft", "energy_above_hull_meV_per_atom": 44, "magnetic_order": "none"}, "notes_on_the_results": {"notes": ["By Löwdin's projections, B's p orbital along the axis of Vzz holds 0.81 electrons, and the two across it 0.69 each on average. These counts move charge from anions to cations, so they compare only between sites with like neighbours, and to about 0.03 electron. In our tests an imbalance of under 0.2 electron followed the gradient poorly.", "The remaining notes are on the crystal's structure and ground state.", "In r²SCAN, a gap as narrow as this crystal's is often half the real one, or less."]}, "run_times": {"this_property": ["r²SCAN single point with electric field gradients (7 atoms, 384 k-points): 5 s on 4 vCPUs (AMD EPYC).", "r²SCAN single point (7 atoms, 384 k-points): 5 s on 4 vCPUs (AMD EPYC).", "Together these used 40 vCPU-seconds."]}}